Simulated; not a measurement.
{"formula": "GaAlF6", "space_group": "R-3", "property": "point defect", "of": {"defect": "Ga vacancy"}, "method": {"name": "r²SCAN supercell at one k-point, searched from several starting structures in PBEsol, corrected for its size, and set against HSE06's band edges", "program": "VASP 6.6.1, with our DFT code for the band edges and the permittivity, and pydefect 0.10.1 for the correction", "known_error": "This sort of defect wasn't checked systematically, but donors' levels deeper than 0.1 eV were 0.4 eV from measured ones on average, and anion vacancies' 0.6 eV, and localised holes were up to 0.8 eV too deep; formation energies were 0.5 eV off for Schottky and Frenkel pairs, nearly all in halides, and a like calculation of neutral oxygen vacancies was 0.8 eV off."}, "notes": ["Charges from +3 to −3 were calculated, in a supercell of 64 atoms whose images lie 9.8 Å apart. There, at one mean-value k-point, away from Γ, VASP relaxed 47 defect structures with PBEsol, and then, with r²SCAN, the best at each charge that the defect held. A relaxation stops, often at its first step in the second functional, once it is predicted to gain under 4 meV more in the first or 8 meV in the second, and that gain is counted. One that runs out of steps may have up to 50 meV left. The size correction (after Kumagai and Oba) uses a static permittivity of 5.2 to 5.7 by axis.", "The remaining notes are on the crystal's structure and ground state.", "The gap of a halide in r²SCAN is typically 25 to 35% too narrow, by our tests."], "caution": "Some of these results are doubtful; see the notes after them.", "structure": {"cell": {"a": 4.903, "c": 12.792}, "sites": [["Ga", "3a", 0, 0, 0], ["Al", "3b", 0, 0, 0.5], ["F", "18f", 0.0082, 0.3986, 0.2481]], "relaxed_in": "r²SCAN", "starting_structure": "a calculated one from the Alexandria database"}, "values": {"host_band_gap_eV": 8.92, "stable_charges": null, "transition_levels": [{"charges": "+2/+1", "above_valence_band_eV": null, "below_conduction_band_eV": null}, {"charges": "+1/0", "above_valence_band_eV": null, "below_conduction_band_eV": null}, {"charges": "0/-2", "above_valence_band_eV": null, "below_conduction_band_eV": null}, {"charges": "-2/-3", "above_valence_band_eV": 6.27, "below_conduction_band_eV": 2.66, "kind": "hole localised at the defect"}], "formation_energy_with_fermi_level_at_valence_band_top_eV": {"+2": 4.75, "+1": null, "0": 7.21, "-1": 10.15, "-2": 12.73, "-3": 19.0}, "formation_energy_with_fermi_level_in_mid_gap_eV": 3.8, "growth_for_these_energies": {"favours_the_defect": "most", "chemical_potentials_from_elements_at_0_K_eV": {"Ga": -8.34}, "in_equilibrium_with": ["F₂ gas at 1000 K and 1 bar", "solid GaF₃ from the Materials Project"]}, "opposite_growth": {"chemical_potentials_from_elements_at_0_K_eV": {"Ga": 0.0}, "in_equilibrium_with": ["elemental Ga"], "adds_to_formation_energy_eV": 8.34}, "unpaired_electrons": {"+2": 1, "0": null, "-2": 1, "-3": 0}}, "ground_state": {"method": "r²SCAN", "program": "our DFT code", "energy_above_hull_meV_per_atom": 4, "magnetic_order": "none"}, "notes_on_the_results": {"notes": ["Aligned by the mean electrostatic potential, HSE06's valence-band top lies 1.15 eV below r²SCAN's, and its conduction-band bottom 0.36 eV above r²SCAN's, whose gap is 7.41 eV with the supercell's settings. Unless it is said below, a deep level stays put while those edges move, so its depth changes by that edge's shift.", "The level (+1/0) isn't given: a further electron may well be held like the one before it, but this method can't show how deeply. Whatever that state's energy, the charges +2 and 0 cross 1.23 eV above the valence-band top and 7.70 eV below the conduction-band bottom. The charge of 0 may not be stable at all, since the state at a charge of +1 may lie lower. The level (0/−2) isn't settled, since if the localised hole comes out too deep, it comes out too near the valence band. The crossing (0/−3) doesn't depend on that, and lies 3.93 eV above the valence-band top. At the level (−2/−3) the hole is localised on a single F (one with 1 Al neighbour). Its energy is taken from the orbital that it empties, in the distorted cell with that orbital filled, since r²SCAN would spread it out, and moves with the valence-band top from r²SCAN to HSE06.", "At a charge of −3, its 6 nearest F (at first 1.89 Å away) move about 0.2 Å outwards. At a charge of 0, with one unpaired electron and 65% of the atoms' spin on three F, one F atom nearby moves 1.1 Å, and then has 2 F at 1.91 Å. At a charge of +2, with one unpaired electron and 68% of the atoms' spin on three F, one F atom nearby moves 2.3 Å, into the empty site, and then has 2 F at 1.67 Å. At a charge of −2 the defect has the localised hole. 74% of its orbital is on one F, with 22% on another F nearby. The first F's bond to Al, of 1.67 Å, lengthens by 0.22 Å.", "These energies put the crystal 4 meV per atom above its competing phases of other formulas, which is within the functional's error, so it is taken as level with them, which narrows the chemical potentials' range or fixes them.", "At a charge of 0 the defect can capture an electron from the conduction-band bottom, which frees 5.98 eV. Its luminescence isn't settled, since the run at a charge of −1 with the atoms held didn't finish. This capture is at the level (0/−1), 2.94 eV above the valence-band top and 5.98 eV below the conduction-band bottom. That isn't among the levels above, since the state at a charge of −1 misses being stable by 0.18 eV where it comes nearest. In that state, with two unpaired electrons and 93% of the atoms' spin on six F, its 6 nearest F (at first 1.89 Å away) move about 0.05 Å outwards.", "At a charge of +1 at least one starting structure didn't settle, or rearranged the whole cell, and is left out. At a charge of −1 or above, the vacancy's holes can bond the anions around it in many ways. So further starting structures brought those anions together, or moved one towards the empty site. The most promising new structures, if any, were also relaxed in r²SCAN, and count where it finds them clearly lower. A still lower one isn't ruled out. The spin isn't settled, since with three unpaired electrons the charge of 0 lies only about 0.02 eV higher than with one.", "These further numbers aren't settled. A state at a charge of +1 isn't counted, since this method can't put a further, loosely held hole on the same footing as the trapped first one. If it is counted, then by r²SCAN's own states, at +3, +2, +1, 0, −1, −2 and −3, without the trapped one, (+2/+1) lies 0.56 eV above the valence-band top, and (+1/0) lies 1.89 eV above the valence-band top.", "There is only a bound on the energy at a charge of +1, so the levels on either side aren't settled. By this method a hole also traps itself in the perfect crystal, by 1.74 eV, so no more than the rest of its depth binds it to the defect.", "These numbers aren't settled, and are only for information. The charges that came out stable are +2, 0, −2 and −3. With the Fermi level at the valence-band top, the formation energy came out at 13.42 eV or less at a charge of +1. A bound isn't a run's energy, but that of the next charge with a weakly bound carrier added. Counted from the valence-band top, the runs put the level (+2/0) at 1.23 eV and the level (0/−2) at 2.76 eV.", "F₂ is taken as no richer than at 1000 K and 1 bar, and all else is at 0 K. With the Fermi level less than 2.59 eV below the conduction-band bottom its energy is below zero, so it would form until it had pushed the Fermi level back.", "The size correction reaches 4.7 eV, so the energy at a charge of −3 is less sure. Each charge's spin was chosen at a k-point that splits degenerate levels, and in PBEsol unless another came close there, so a higher one may be the true one. Only the nearest neighbours are listed, so longer bonds may be left out. HSE06 often makes so wide a gap too narrow, by a few tenths of an eV or, in the widest, by over 2 eV, so levels may lie further from one edge or both than is given, and one just inside the true gap may be missed. The edges' error also passes into the formation energies of charged states, and of those with a shallow or localised carrier."]}, "run_times": {"this_property": ["Our DFT code, r²SCAN single point (8 atoms, 100 k-points): 5 s on 4 vCPUs (AMD EPYC).", "Our DFT code, HSE06 single point with band energies (8 atoms, 4×4×4 k-mesh, bands at 1 k-point): 15 s on 16 vCPUs (AMD EPYC).", "Our DFT code, r²SCAN single point with band energies (8 atoms, 6×6×6 k-mesh, bands at 4 k-points): 6 s on 4 vCPUs (AMD EPYC).", "Our DFT code, r²SCAN DFPT Γ-point phonons, permittivity and Born charges with their ground state (8 atoms, 100 k-points, further k-points of its own for the field's response): 11 s on 16 vCPUs (AMD EPYC).", "pydefect, finite-size charge corrections, 55 runs: 2 to 5 s each on 4 vCPUs, summing to 2.2 min.", "Its runs, timed or not, include those on the perfect crystal, and any on an element, but not those behind its hull of competing phases."]}}